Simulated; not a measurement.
{"material": "amorphous In₈₃Hf₁₇ oxide", "family": "amorphous oxide semiconductors", "design": {"base": "In", "second": "Hf", "second_percent": 17, "third": null, "third_percent": 0, "fourth": null, "fourth_percent": 0}, "nominal_atomic_percent": {"Hf": 6.58, "In": 32.11, "O": 61.32}, "method": "One cell of this glass, which learned potentials quenched from the melt and DFT then relaxed. One cell's values scatter about the glass's. Springs kept the hot anions from pairing. So fast a quench leaves more disorder than a real glass has, and the composition may really crystallise or unmix. VASP then calculated the cells in r²SCAN+rVV10 at one k-point, without spin. A cell counts as relaxed if no force is over 0.15 eV/Å. A learned potential proposes how the ions follow a strain or a field, and directions in which it slides are pinned. That can leave one cell's modulus a fifth too high. The moduli are Voigt's averages, an upper bound. Neighbours are counted within 1.32 times the cation's usual distance to its three nearest anions, and their means are over the cations. The mean bond length averages each kind of bond's median. The formation energy is from the elements' crystals and molecules, whose runs had their own cutoff and k-meshes, with no correction. The electrons' responses are plain r²SCAN's. The spectrum is of independent electrons on a finer mesh, with the empty bands raised by HSE06's shift. Tauc's line is fitted where α is 30,000 to 200,000 per cm, and no gap is given where it ends well below the cells' lowest transitions. The index is at 633 nm, from ε∞ in a finite field, with that spectrum's dispersion.", "check_against_measurements": {"summary": "Against measurements on dense films and bulk glasses of oxides and oxynitrides, this method's mean error, and its root-mean-square error in a change, were: density 1% low and 5% (45 cases); Young's modulus 18% low and 21% (29 cases); index 1% high and 3% (34 cases); dielectric constant κ 3% low and 37% (76 cases); Tauc gap 13% low and 23% (31 cases, and 1 with no value). Over amorphous materials of all sorts, they were 1% high and 2% for 50 bond lengths, and 1% high and 13% for 53 coordination numbers. No formation energy or thermal conductivity was compared.", "properties": {"density": {"bar": "met", "least_change_taken_as_resolved": "12%"}, "Young's modulus": {"bar": "missed, with an error in a change of 21% (23% among films), against a bar of 11% and 64% for predicting no change", "least_change_taken_as_resolved": "26%"}, "refractive index": {"bar": "missed, with an error in a change of 4.1% among films, against a bar of 3.5% and 19% for predicting no change", "least_change_taken_as_resolved": "7%"}, "dielectric constant κ": {"bar": "missed, with an error in a change of 37% (45% among films), against a bar of 15% and 90% for predicting no change", "least_change_taken_as_resolved": "57%"}, "mean bond length": {"bar": "missed, with an error in a change of 2.7% among films, against a bar of 2% and 22% for predicting no change", "least_change_taken_as_resolved": "4%"}, "mean coordination number": {"bar": "missed, with an error in a change of 13% (15% among films), against a bar of 10% and 69% for predicting no change", "least_change_taken_as_resolved": "17%"}}}, "atoms_in_the_cell": {"Hf": 6, "In": 32, "O": 60}, "density_g_per_cm3": 7.337, "youngs_modulus_gpa": 114.245, "mean_coordination": 5.842, "mean_bond_length_angstrom": 2.159, "formation_energy_ev_per_atom": -2.133, "bulk_modulus_gpa": 119.69, "shear_modulus_gpa": 42.599, "failures": [], "structure_from_the_learned_potential": {"cubic_cell_side_angstrom": 10.913, "positions_angstrom": {"Hf": [[10.497, 2.406, 8.679], [2.954, 0.53, 7.448], [2.332, 4.526, 3.755], [10.099, 5.928, 2.09], [10.496, 7.172, 7.388], [8.198, 4.908, 8.126]], "In": [[7.9, 6.834, 4.911], [5.73, 8.592, 1.094], [0.334, 10.041, 9.88], [1.007, 5.651, 9.851], [5.994, 8.065, 7.609], [0.446, 2.673, 1.002], [8.008, 4.446, 0.214], [0.355, 1.124, 5.06], [7.819, 10.11, 3.567], [5.907, 10.864, 9.074], [5.437, 2.95, 8.328], [2.696, 6.758, 6.65], [3.034, 8.282, 9.467], [2.788, 9.739, 4.249], [8.507, 0.223, 0.346], [5.611, 0.676, 5.758], [5.2, 4.975, 2.119], [4.671, 5.433, 10.015], [2.415, 7.491, 1.591], [0.312, 10.465, 1.996], [5.721, 2.097, 0.858], [2.506, 3.627, 7.022], [3.152, 0.105, 10.772], [8.562, 7.888, 10.066], [8.219, 2.102, 6.145], [5.455, 4.048, 5.206], [10.69, 8.428, 4.433], [8.402, 2.433, 2.897], [5.015, 7.55, 4.003], [8.839, 10.086, 7.134], [10.621, 4.365, 5.529], [3.325, 1.672, 3.038]], "O": [[9.156, 5.792, 6.269], [5.653, 6.508, 0.701], [7.348, 0.699, 2.205], [9.944, 10.315, 3.823], [9.874, 1.345, 1.668], [4.13, 2.189, 6.562], [1.427, 7.296, 8.469], [0.676, 3.582, 10.041], [9.282, 8.37, 6.054], [0.446, 5.319, 3.728], [3.846, 4.285, 8.472], [4.257, 0.814, 1.429], [3.447, 5.034, 5.573], [7.37, 9.315, 0.082], [8.69, 6.37, 0.647], [2.916, 6.432, 10.606], [8.924, 3.52, 9.529], [1.584, 0.538, 3.372], [6.766, 2.433, 4.663], [9.984, 8.816, 8.629], [6.703, 1.464, 7.533], [4.04, 8.64, 2.413], [1.464, 3.064, 5.154], [9.858, 0.749, 9.549], [9.949, 0.888, 6.792], [6.714, 4.242, 6.868], [7.509, 6.823, 8.514], [6.554, 4.459, 9.522], [1.94, 3.209, 2.305], [3.53, 8.114, 5.29], [4.257, 7.146, 8.174], [6.175, 5.682, 3.952], [4.254, 3.484, 3.547], [4.546, 3.799, 0.531], [9.672, 2.609, 4.55], [1.966, 9.106, 0.243], [7.268, 9.53, 8.31], [4.201, 1.269, 9.24], [1.836, 10.753, 5.933], [1.0, 5.154, 7.084], [0.655, 6.405, 0.947], [1.274, 8.722, 3.012], [4.668, 10.283, 7.238], [2.161, 10.217, 8.832], [4.331, 0.24, 4.223], [9.316, 7.169, 3.46], [3.365, 6.005, 2.835], [1.244, 0.762, 0.37], [9.938, 6.001, 8.979], [9.54, 3.443, 7.175], [9.667, 4.012, 1.721], [6.923, 1.281, 10.354], [6.337, 7.837, 5.652], [4.658, 9.472, 10.275], [7.574, 10.831, 5.486], [9.978, 9.525, 0.572], [6.968, 3.567, 1.8], [0.883, 7.536, 5.885], [6.741, 8.476, 3.023], [1.464, 1.975, 7.876]]}}, "structure_relaxed_by_dft": {"cubic_cell_side_angstrom": 10.889, "positions_angstrom": {"Hf": [[10.483, 2.377, 8.652], [2.949, 0.508, 7.418], [2.339, 4.52, 3.74], [10.064, 5.942, 2.083], [10.465, 7.173, 7.38], [8.206, 4.898, 8.117]], "In": [[7.875, 6.803, 4.929], [5.675, 8.62, 1.103], [0.315, 9.994, 9.86], [1.004, 5.627, 9.82], [5.932, 8.093, 7.553], [0.438, 2.68, 1.004], [8.005, 4.425, 0.216], [0.346, 1.117, 5.048], [7.794, 10.088, 3.545], [5.913, 10.812, 9.11], [5.478, 2.899, 8.373], [2.681, 6.727, 6.63], [3.014, 8.262, 9.442], [2.774, 9.687, 4.225], [8.48, 0.254, 0.335], [5.614, 0.634, 5.761], [5.212, 4.98, 2.107], [4.681, 5.448, 9.967], [2.402, 7.471, 1.581], [0.304, 10.439, 1.99], [5.719, 2.087, 0.931], [2.54, 3.603, 7.014], [3.125, 0.128, 10.747], [8.468, 7.9, 10.03], [8.194, 2.145, 6.145], [5.449, 4.002, 5.201], [10.649, 8.42, 4.431], [8.383, 2.431, 2.91], [4.995, 7.518, 3.981], [8.815, 10.09, 7.132], [10.632, 4.368, 5.512], [3.312, 1.656, 3.058]], "O": [[9.152, 5.777, 6.26], [5.624, 6.536, 0.693], [7.298, 0.714, 2.184], [9.918, 10.317, 3.821], [9.832, 1.355, 1.669], [4.149, 2.154, 6.546], [1.402, 7.306, 8.458], [0.687, 3.558, 10.009], [9.252, 8.361, 6.055], [0.461, 5.337, 3.711], [3.896, 4.249, 8.447], [4.238, 0.798, 1.438], [3.469, 5.009, 5.552], [7.293, 9.367, 0.054], [8.671, 6.371, 0.62], [2.909, 6.407, 10.574], [8.915, 3.481, 9.511], [1.572, 0.532, 3.362], [6.769, 2.409, 4.619], [9.94, 8.791, 8.62], [6.716, 1.411, 7.532], [3.987, 8.655, 2.433], [1.494, 3.05, 5.134], [9.808, 0.715, 9.507], [9.934, 0.913, 6.791], [6.766, 4.149, 6.832], [7.484, 6.818, 8.441], [6.572, 4.479, 9.488], [1.948, 3.209, 2.289], [3.529, 8.082, 5.295], [4.243, 7.106, 8.159], [6.176, 5.657, 3.963], [4.258, 3.468, 3.521], [4.579, 3.804, 0.51], [9.662, 2.627, 4.549], [1.938, 9.09, 0.248], [7.258, 9.492, 8.301], [4.191, 1.244, 9.209], [1.815, 10.695, 5.918], [1.044, 5.138, 7.084], [0.655, 6.381, 0.935], [1.242, 8.684, 2.999], [4.668, 10.205, 7.246], [2.146, 10.194, 8.808], [4.308, 0.225, 4.244], [9.263, 7.172, 3.452], [3.384, 6.01, 2.839], [1.215, 0.772, 0.362], [9.917, 5.961, 8.946], [9.569, 3.45, 7.163], [9.652, 4.02, 1.731], [6.892, 1.35, 10.321], [6.324, 7.87, 5.606], [4.618, 9.448, 10.26], [7.572, 10.801, 5.467], [9.921, 9.504, 0.584], [6.969, 3.587, 1.822], [0.872, 7.511, 5.867], [6.698, 8.475, 2.981], [1.48, 1.954, 7.853]]}}, "run_times": ["melt and quench on the learned potential PET-MAD-S 1.6 (with VASP's single points, to correct its pressure), 6 runs (98 to 101 atoms): 3,370 to 7,562 s each on 16 vCPUs (AMD EPYC, Intel Xeon).", "r²SCAN+rVV10 relaxation in VASP, 6 runs (98 to 101 atoms): 998 to 2,632 s each on 16 vCPUs (AMD EPYC, Intel Xeon).", "r²SCAN response to a field in VASP, 4 runs (98 to 101 atoms): 1,984 to 2,847 s each on 16 vCPUs (AMD EPYC, Intel Xeon).", "r²SCAN+rVV10 force constants in VASP, 4 runs (98 to 101 atoms): 778 to 1,413 s each on 16 vCPUs (AMD EPYC, Intel Xeon).", "r²SCAN+rVV10 elastic constants in VASP, 6 runs (98 to 101 atoms): 1,609 to 2,674 s each on 16 vCPUs (AMD EPYC).", "HSE06 levels in VASP, 4 runs (98 to 101 atoms): 132 to 575 s each on 16 vCPUs (AMD EPYC).", "r²SCAN optical spectrum in VASP, 4 runs (98 to 101 atoms): 875 to 2,599 s each on 16 vCPUs (AMD EPYC, Intel Xeon)."]}